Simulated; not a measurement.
{"formula": "MnFe2O4", "space_group": "Fd-3m", "property": "the elastic constants, and the bulk, shear and Young's moduli", "method": {"name": "small strains, starting from the crystal as relaxed in PBE", "program": "our DFT code", "run_in": "PBE", "as_run": ["Our DFT code strained the relaxed crystal, in PBE."], "in_general": "The cell is strained slightly along each independent direction, its atoms are relaxed, and the elastic constants are read from the stresses, in the ground state's own method and magnetic order. The moduli are Hill's means for a dense polycrystal at 0 K. They say how a perfect crystal gives at first, and nothing of when it yields or breaks. Our DFT code, VASP or ABINIT gives the forces and stresses, and our own scripts fit the constants to them. Outside our DFT code they also relax the atoms, and they correct VASP's stress for its cutoff.", "caveats": ["The ground state's runs didn't search the filling of the open d or f shell, so a state of lower energy, perhaps with a gap, may have been missed.", "It is calculated as a normal spinel, with all the Mn on the tetrahedral sites. Real samples are partly inverted."]}, "notes": ["Our DFT code strained the relaxed crystal, in PBE."], "structure": {"origin_choice": 2, "cell": {"a": 8.447}, "sites": [["Mn", "8a", 0.125, 0.125, 0.125], ["Fe", "16d", 0.5, 0.5, 0.5], ["O", "32e", 0.2552, 0.2552, 0.2552]], "relaxed_in": "PBE", "starting_structure": "a measured one from the Crystallography Open Database"}, "values": {"bulk_modulus_in_GPa": 152, "shear_modulus_in_GPa": 50, "Young's_modulus_in_GPa": 136}, "notes_on_the_results": {"notes": ["Elastic constants in GPa (atoms relaxed under strains of about 2%): C₁₁ = 197, C₁₂ = 129, C₄₄ = 65.7.", "A polycrystal, by Hill's mean: bulk modulus 152 GPa, shear modulus 50.5 GPa, Young's modulus 136 GPa, Poisson's ratio 0.35."]}, "run_times": {"this_calculation": ["Our DFT code, PBE relaxation in a fixed cell for the elastic constants, 3 runs (14 atoms, 12×12×12 k-mesh, spin-polarised): from 21 s (2 steps) to 2.9 min (5 steps) on 16 vCPUs, summing to 5.8 min."]}}